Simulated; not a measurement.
{"formula": "PbO", "space_group": "Pbcm", "property": "one free layer's structure and bands, and the energy to peel it off the crystal", "method": {"name": "r²SCAN+rVV10, with HSE06 for the gap that is marked so", "program": "dft", "known_error": "In our tests its exfoliation energies lay within the wide scatter of measurements for three crystals and 35% under the one measurement for a fourth, the gaps of 11 monolayers were on average a fifth narrower than tunnelling spectra give on a substrate (which itself narrows them), and the ionisation energies of three dichalcogenides were within 0.15 eV of the usual values on a substrate, so that with the narrow gaps their affinities came out 0.4 to 0.6 eV too large, while wide-gap BN's ionisation energy was 1.5 eV too small. Those tests were all without HSE06."}, "notes": ["X lies along the layer's a, and Y along its b.", "Here k is in the reciprocal vectors of the layer's cell.", "The layer's other figures leave out spin–orbit coupling.", "The layer was relaxed with about 14 Å of vacuum between its images, keeping its symmetry, and wasn't tested for distortions or unstable vibrations. Its cell is converged to about 0.3% by its stress, with any steps made between relaxations in fixed cells.", "The space group and the ground state are the bulk crystal's, as are the sizes of the errors in the later notes, though their warnings about the method hold for the layer too.", "The remaining notes are on the crystal's structure and ground state.", "The gap in r²SCAN+rVV10 is typically 20 to 30% too narrow, by our tests.", "With spin–orbit coupling a gap in r²SCAN+rVV10 is usually too narrow, so it needn't be nearer the real one than the gap without."], "caution": "Some of these results are doubtful; see the notes after them.", "values": {"exfoliation_energy_meV_per_Å2": 22.4, "exfoliation_energy_meV_per_atom": 73, "layer_band_gap_eV": 3.15, "layer_gap_is_direct": null, "layer_least_direct_gap_eV": 3.24, "layer_least_direct_gap_at": "Γ", "layer_band_gap_hse06_eV": 3.74, "layer_band_gap_with_spin_orbit_eV": 3.02, "layer_ionisation_energy_eV": 5.07, "layer_electron_affinity_eV": 1.92, "layer_magnetic_order": "none", "layer_thickness_between_outermost_nuclei_Å": 2.72, "layer_strain_when_freed_percent": {"least": -0.3, "greatest": 0.9}, "layer_spacing_in_the_crystal_Å": 5.93, "shortest_contact_between_layers_Å": 3.82}, "structure": {"free_layer": {"layer_group_in_its_standard_setting": "pbma", "cell": {"a": 4.694, "b": 5.559, "gamma": 90.0}, "columns": ["element", "x", "y", "height_Å"], "atoms": [["Pb", 0.25, 0.0133, -1.36], ["Pb", 0.75, 0.4867, -1.36], ["Pb", 0.25, 0.5133, 1.36], ["Pb", 0.75, 0.9867, 1.36], ["O", 0.25, 0.4063, -0.771], ["O", 0.75, 0.0937, -0.771], ["O", 0.25, 0.9063, 0.771], ["O", 0.75, 0.5937, 0.771]], "relaxed_in": "r²SCAN+rVV10"}, "bulk_crystal": {"cell": {"a": 5.93, "b": 5.508, "c": 4.706}, "sites": [["Pb", "4d", 0.2298, 0.0109, 0.25], ["O", "4d", 0.133, 0.407, 0.25]], "relaxed_in": "r²SCAN+rVV10", "starting_structure": "a measured one from the Crystallography Open Database"}}, "ground_state": {"method": "r²SCAN+rVV10", "program": "dft", "energy_above_hull_meV_per_atom": 0, "magnetic_order": "none"}, "notes_on_the_results": {"notes": ["The layer's gap comes out indirect, with its valence top at a point 0.3 of the way from Γ to Y and its conduction bottom at a point near k = (0.4, 0.5), but by under 0.1 eV, too little for the method to settle.", "In HSE06, by the DFT code, at the same positions and without spin–orbit coupling, the layer's gap is 3.74 eV, direct or nearly so. The crystal's gap in HSE06 is 2.96 eV.", "In the DFT code's r²SCAN+rVV10, the layer's gap is 3.02 eV with spin–orbit coupling and 3.15 eV without.", "The shortest contact between the crystal's layers is Pb–O, which may be partly a chemical bond, unlike those in the van der Waals crystals of our tests."]}, "run_times": {"this_property": ["r²SCAN+rVV10 single point, 8 runs (8 atoms): from 4 s (100 k-points) to 14 s (20 k-points, cell with vacuum) on 4 vCPUs (AMD EPYC), summing to 76 s.", "r²SCAN+rVV10 relaxation in a fixed cell, 4 runs (8 atoms, 20 k-points, cell with vacuum): from 38 s to 47 s (both of those: 4 steps) on 4 vCPUs (AMD EPYC), summing to 2.8 min.", "r²SCAN+rVV10 single point with band energies, 2 runs (8 atoms, 20 k-points, bands at 44 k-points, cell with vacuum): 9 to 12 s each on 16 vCPUs.", "r²SCAN+rVV10 single point with band energies, 2 runs (8 atoms, 20 k-points, bands at 26 k-points, cell with vacuum): 15 to 18 s each on 4 vCPUs (AMD EPYC).", "HSE06 single point with band energies, 2 runs (8 atoms, bands at 5 k-points): 30 s (64 k-points) and 93 s (12 k-points, cell with vacuum) on 16 vCPUs (AMD EPYC).", "r²SCAN+rVV10+SOC single point with band energies, 2 runs (8 atoms, 16 k-points, cell with vacuum): 49 s (bands at 16 k-points) and 2.5 min (with a search for the band edges) on 16 vCPUs.", "Together these used 1.8 vCPU-hours."]}}